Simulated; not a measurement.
{"material": "Nb₆C₅ on Si(001)", "family": "metallic compounds on silicon and germanium", "design": {"semiconductor": "Si", "face": "(001)", "contact": "Nb6C5"}, "name": "Nb₆C₅ on Si(001)", "semiconductor": "Si", "semiconductor_face": "(001)", "contact": "Nb6C5", "contact_structure": "relaxed from COD 1536531", "contact_space_group": "C2/m", "spin": "none, so any magnetic order is left out", "terminating_element": null, "segregated_element": null, "method": "Periodic cells of alternating semiconductor and contact, each with two interfaces and its own orientation of the contact, which takes the strain. The learned potential PET-MAD chose each cell's endings and arrangement. Our DFT code then relaxed all but the semiconductor's middle in r²SCAN (PAW, 480 eV). A barrier joins r²SCAN's Fermi level to the bulk's HSE06 band edges through the electrostatic potential in that middle, with spin–orbit coupling in the valence edge. It and the interface energy are means of the cell's two interfaces. The interface energy is against the bulk semiconductor and the strained contact, whose strain energy is the learned potential's, at the chemical potentials given, which are in the middle of any range that is left free, and against the pure element for any added atoms. That with no reservoir has each cell at the potentials that favour it least, of those that the two crystals allow. A relaxation has settled once its forces are under 0.12 eV/Å and the next step promises under 0.03 eV, or once they are under 0.35 eV/Å and two steps have gained under 0.03 eV.", "check_against_measurements": {"summary": "This method failed its comparison with measurements on such contacts. Against published barriers of 12 compound contacts on Si and Ge, half of them sputtered nitrides and most with one reading, it was 0.30 eV off (root mean square). The difference between two contacts was 0.36 eV off, which is worse than the 0.26 eV of predicting none, and had the right sign in only 7 of 18 pairs that differ by 0.2 eV or more. Three of the nitrides, including the worst miss, had an amorphous layer at the interface, which the calculation lacks, but it fails without them too. SiGe and interface energies are unchecked. So these values are this method's, and aren't known to be a real contact's.", "properties": {}}, "notes": ["every interface is clean and at 0 K; the search lets the outer 3 to 4 Å of each crystal mix, which for a reactive metal can take up most or all of the contact, as that may be only 11 Å thick", "the search is short and can miss the lowest arrangement, and the barriers have no image lowering or band bending", "the k-mesh is shifted to leave out the zone's centre, so states at a band's very edge aren't sampled; a negative barrier means that the Fermi level lies in the band, and its size is rough", "VASP supplied the band edges' small steps from the k-mesh to the true extrema, and the spin–orbit shift"], "electron_barrier_eV": 0.35, "hole_barrier_eV": 0.77, "hse06_band_gap_eV": 1.12, "interface_energy_J_per_m2": 1.3, "interface_energy_with_no_reservoir_J_per_m2": 1.86, "values_are": "means over the cells", "cells_without_a_result": 0, "barrier_standard_error_eV": 0.07, "barrier_standard_error_is": "from the 0.14 eV by which such a contact's cells usually scatter", "chemical_potentials_against_the_elements_eV": {"Si": 0.0, "Nb": -0.69, "C": -0.83}, "cells": [{"contact_face": "(001)", "contact_strains_percent": [-0.9, -4.5], "area_angstrom2": 74.0, "formula": "C39Nb56Si85", "electron_barrier_eV": 0.26, "hole_barrier_eV": 0.86, "interface_energy_J_per_m2": 1.1, "depth_of_the_deepest_atom_whose_bonding_differs_from_the_bulks_angstrom": 4.0, "k_mesh": [6, 2, 1], "largest_force_eV_per_angstrom": 0.114, "relaxation_settled": true, "thickest_mixed_layer_angstrom": 0.5, "contact_atoms": 95, "contact_atoms_over_3.6_angstrom_from_the_semiconductors": 67, "structure_from_the_learned_potential": {"lattice_angstrom": [[3.846, 3.846, 0.0], [-11.539, 7.693, 0.0], [3.234, -1.885, 38.614]], "species": ["Nb", "Nb", "Nb", "Nb", "Nb", "Nb", "Nb", "Nb", "Nb", "C", "C", "C", "C", "C", "C", "C", "C", "C", "Nb", "Nb", "Nb", "Nb", "Nb", "Nb", "Nb", "Nb", "Nb", "Si", "Si", "Si", "Si", "Si", "Nb", "Si", "Si", "Si", "Si", "Si", "Si", "Si", "Si", "Si", "Si", "Si", "Si", "Si", "Si", "Si", "Si", "Si", "Si", "Si", "Si", "Si", "Si", "Si", "Si", "Si", "Si", "Si", "Si", "Si", "Si", "Si", "Si", "Si", "Si", "Si", "Si", "Si", "Si", "Si", "Si", "Si", "Si", "Si", "Si", "Si", "Si", "Si", "Si", "Si", "Si", "Si", "Si", "Si", "Si", "Si", "Si", "Si", "Si", "Si", "Si", "Si", "Si", "Si", "Si", "Si", "Si", "Si", "Si", "Si", "Si", "Si", "Si", "Si", "Si", "Si", "Nb", "Si", "Si", "Si", "Si", "Si", "Nb", "Nb", "Nb", "Nb", "Nb", "Nb", "Nb", "Nb", "Nb", "C", "C", "C", "C", "C", "C", "C", "C", "C", "Nb", "Nb", "Nb", "Nb", "Nb", "Nb", "Nb", "Nb", "Nb", "C", "C", "C", "C", "C", "C", "Nb", "Nb", "Nb", "Nb", "Nb", "Nb", "Nb", "Nb", "Nb", "C", "C", "C", "C", "C", "C", "C", "C", "C", "Nb", "Nb", "Nb", "Nb", "Nb", "Nb", "Nb", "Nb", "Nb", "C", "C", "C", "C", "C", "C"], "cartesian_positions_angstrom": [[-3.32, 6.436, -16.044], [-7.539, 10.829, -16.013], [-6.287, 5.709, -16.019], [-5.372, 8.628, -16.011], [-4.039, 3.473, -16.022], [1.081, 2.202, -16.006], [-1.134, 4.407, -16.006], [-8.449, 7.704, -15.983], [1.79, 5.144, -15.974], [-3.754, 8.189, -14.765], [-4.521, 5.233, -14.768], [-0.267, 0.942, -14.726], [-1.521, 6.027, -14.715], [-8.801, 9.488, -14.702], [0.546, 3.945, -14.688], [-2.423, 3.08, -14.673], [-6.687, 7.331, -14.66], [-9.648, 6.485, -14.648], [-5.817, 3.94, -13.65], [2.291, 3.526, -13.506], [-10.088, 8.189, -13.478], [-4.941, 6.898, -13.484], [-2.835, 4.787, -13.463], [-7.135, 9.046, -13.463], [-0.699, 2.662, -13.458], [-7.932, 6.0, -13.374], [0.142, 5.646, -13.301], [-4.451, 3.893, -11.526], [-3.404, 7.833, -11.492], [-8.409, 7.78, -11.47], [0.78, 3.673, -11.45], [-7.666, 11.415, -11.401], [-1.842, 3.826, -10.938], [0.075, 5.728, -10.355], [-3.828, 5.873, -10.309], [-7.738, 5.875, -10.236], [-0.016, 1.837, -10.139], [-7.687, 9.521, -10.093], [-5.755, 5.858, -8.914], [-1.88, 5.734, -8.921], [-1.948, 1.979, -8.814], [-5.751, 9.546, -8.797], [1.903, 1.92, -8.781], [-5.759, 3.874, -7.591], [-9.623, 7.663, -7.467], [-1.932, 3.885, -7.446], [1.913, 3.861, -7.478], [-5.744, 7.668, -7.428], [3.842, 3.85, -6.116], [-3.802, 7.684, -6.133], [-7.695, 7.685, -6.112], [0.002, 3.855, -6.111], [-3.878, 3.853, -6.14], [0.0, 1.923, -4.76], [-7.693, 5.77, -4.76], [-7.693, 9.616, -4.76], [0.0, 5.77, -4.76], [-3.846, 5.77, -4.76], [-5.77, 9.616, -3.4], [-1.923, 5.77, -3.4], [-5.77, 5.77, -3.4], [1.923, 1.923, -3.4], [-1.923, 1.923, -3.4], [-9.616, 7.693, -2.04], [-1.923, 7.693, -2.04], [-5.77, 7.693, -2.04], [1.923, 3.846, -2.04], [-1.923, 3.846, -2.04], [-3.846, 7.693, -0.68], [0.0, 3.846, -0.68], [-3.846, 3.846, -0.68], [-7.693, 7.693, -0.68], [3.846, 3.846, -0.68], [-7.693, 5.77, 0.68], [0.0, 5.77, 0.68], [-3.846, 5.77, 0.68], [-7.693, 9.616, 0.68], [0.0, 1.923, 0.68], [-1.923, 5.77, 2.04], [1.923, 1.923, 2.04], [-1.923, 1.923, 2.04], [-5.77, 5.77, 2.04], [-5.77, 9.616, 2.04], [-1.923, 7.693, 3.4], [1.923, 3.846, 3.4], [-1.923, 3.846, 3.4], [-5.77, 7.693, 3.4], [-9.616, 7.693, 3.4], [0.0, 3.846, 4.76], [-7.693, 7.693, 4.76], [3.846, 3.846, 4.76], [-3.846, 3.846, 4.76], [-3.846, 7.693, 4.76], [0.028, 5.777, 6.114], [-7.724, 9.609, 6.195], [0.022, 1.91, 6.083], [-3.855, 5.776, 6.117], [-7.727, 5.772, 6.095], [-1.92, 5.791, 7.428], [-1.858, 1.905, 7.445], [-5.819, 5.794, 7.455], [1.848, 1.908, 7.544], [-5.745, 9.579, 7.545], [-1.823, 3.842, 8.74], [-5.68, 3.864, 8.786], [1.823, 3.887, 8.872], [-9.714, 7.674, 8.94], [-5.732, 7.627, 8.983], [-7.673, 5.682, 9.567], [-3.719, 3.833, 10.043], [-3.684, 6.908, 10.08], [-0.078, 4.57, 10.102], [-7.83, 11.096, 10.126], [-7.737, 8.301, 10.151], [-5.645, 7.556, 11.925], [1.698, 4.091, 11.998], [-1.355, 3.296, 12.082], [-8.635, 6.688, 12.088], [-6.508, 4.547, 12.086], [0.794, 1.103, 12.116], [-0.495, 6.244, 12.108], [-3.524, 5.408, 12.142], [-7.785, 9.669, 12.28], [-2.637, 1.961, 13.28], [0.36, 2.847, 13.288], [-6.928, 6.274, 13.301], [-3.945, 7.152, 13.322], [-1.792, 4.958, 13.335], [-6.027, 9.22, 13.346], [-4.788, 4.117, 13.357], [-9.079, 8.371, 13.398], [3.352, 3.76, 13.397], [-5.146, 5.909, 14.603], [-0.012, 4.609, 14.613], [-4.409, 8.833, 14.634], [-0.933, 1.531, 14.643], [-2.202, 6.616, 14.636], [1.984, 2.448, 14.649], [-7.32, 7.89, 14.65], [-3.138, 3.698, 14.645], [-10.284, 7.173, 14.673], [-5.615, 7.558, 15.974], [-0.501, 6.272, 15.968], [0.783, 1.159, 15.978], [1.648, 4.149, 15.974], [-8.603, 6.696, 15.985], [-3.487, 5.409, 15.966], [-5.971, 9.258, 17.32], [-4.694, 4.13, 17.315], [0.44, 2.854, 17.315], [3.346, 3.788, 17.32], [-6.907, 6.351, 17.317], [-1.784, 5.068, 17.313], [-9.093, 8.36, 17.37], [-3.964, 7.075, 17.356], [-2.686, 1.952, 17.358], [-10.31, 7.14, 18.625], [-5.182, 5.86, 18.621], [-0.056, 4.58, 18.62], [2.074, 2.452, 18.624], [-4.337, 8.863, 18.622], [-3.059, 3.736, 18.621], [-7.307, 7.984, 18.625], [-2.183, 6.702, 18.622], [-0.897, 1.578, 18.621], [-7.679, 9.77, 19.888], [-6.403, 4.646, 19.883], [-1.274, 3.364, 19.874], [-8.581, 6.652, 19.929], [-3.46, 5.369, 19.926], [1.676, 4.087, 19.923], [0.736, 1.176, 19.928], [-5.672, 7.589, 19.93], [-0.55, 6.309, 19.924], [-6.878, 6.307, 21.275], [-1.767, 5.026, 21.265], [3.375, 3.729, 21.266], [0.391, 2.87, 21.257], [-6.014, 9.291, 21.277], [-4.754, 4.159, 21.269]]}, "structure_relaxed_in_r2scan": {"lattice_angstrom": [[3.846, 3.846, 0.0], [-11.539, 7.693, 0.0], [3.244, -1.87, 38.582]], "species": ["Nb", "Nb", "Nb", "Nb", "Nb", "Nb", "Nb", "Nb", "Nb", "C", "C", "C", "C", "C", "C", "C", "C", "C", "Nb", "Nb", "Nb", "Nb", "Nb", "Nb", "Nb", "Nb", "Nb", "Si", "Si", "Si", "Si", "Si", "Nb", "Si", "Si", "Si", "Si", "Si", "Si", "Si", "Si", "Si", "Si", "Si", "Si", "Si", "Si", "Si", "Si", "Si", "Si", "Si", "Si", "Si", "Si", "Si", "Si", "Si", "Si", "Si", "Si", "Si", "Si", "Si", "Si", "Si", "Si", "Si", "Si", "Si", "Si", "Si", "Si", "Si", "Si", "Si", "Si", "Si", "Si", "Si", "Si", "Si", "Si", "Si", "Si", "Si", "Si", "Si", "Si", "Si", "Si", "Si", "Si", "Si", "Si", "Si", "Si", "Si", "Si", "Si", "Si", "Si", "Si", "Si", "Si", "Si", "Si", "Si", "Nb", "Si", "Si", "Si", "Si", "Si", "Nb", "Nb", "Nb", "Nb", "Nb", "Nb", "Nb", "Nb", "Nb", "C", "C", "C", "C", "C", "C", "C", "C", "C", "Nb", "Nb", "Nb", "Nb", "Nb", "Nb", "Nb", "Nb", "Nb", "C", "C", "C", "C", "C", "C", "Nb", "Nb", "Nb", "Nb", "Nb", "Nb", "Nb", "Nb", "Nb", "C", "C", "C", "C", "C", "C", "C", "C", "C", "Nb", "Nb", "Nb", "Nb", "Nb", "Nb", "Nb", "Nb", "Nb", "C", "C", "C", "C", "C", "C"], "cartesian_positions_angstrom": [[-3.349, 6.395, -16.042], [-7.553, 10.81, -16.007], [-6.302, 5.691, -16.015], [-5.368, 8.593, -16.002], [-4.032, 3.448, -16.005], [1.082, 2.175, -15.99], [-1.146, 4.406, -15.994], [-8.459, 7.679, -15.992], [1.79, 5.119, -15.984], [-3.751, 8.156, -14.758], [-4.544, 5.203, -14.76], [-0.281, 0.918, -14.727], [-1.534, 6.013, -14.711], [-8.823, 9.462, -14.695], [0.561, 3.931, -14.679], [-2.416, 3.063, -14.684], [-6.69, 7.305, -14.672], [-9.654, 6.462, -14.68], [-5.82, 3.905, -13.638], [2.317, 3.51, -13.488], [-10.093, 8.142, -13.485], [-4.948, 6.885, -13.466], [-2.855, 4.755, -13.46], [-7.14, 9.019, -13.497], [-0.694, 2.658, -13.466], [-7.95, 5.994, -13.418], [0.143, 5.637, -13.301], [-4.46, 3.921, -11.501], [-3.422, 7.856, -11.475], [-8.405, 7.772, -11.472], [0.794, 3.705, -11.418], [-7.648, 11.473, -11.377], [-1.864, 3.814, -10.957], [0.087, 5.729, -10.398], [-3.864, 5.876, -10.298], [-7.733, 5.895, -10.218], [0.001, 1.864, -10.105], [-7.657, 9.53, -10.122], [-5.764, 5.873, -8.886], [-1.909, 5.752, -8.934], [-1.94, 1.967, -8.805], [-5.739, 9.544, -8.789], [1.94, 1.923, -8.785], [-5.751, 3.877, -7.588], [-9.614, 7.664, -7.471], [-1.933, 3.89, -7.471], [1.909, 3.86, -7.469], [-5.743, 7.677, -7.407], [3.846, 3.853, -6.12], [-3.794, 7.684, -6.129], [-7.696, 7.688, -6.104], [-0.005, 3.853, -6.114], [-3.872, 3.857, -6.142], [0.0, 1.923, -4.76], [-7.693, 5.77, -4.76], [-7.693, 9.616, -4.76], [0.0, 5.77, -4.76], [-3.846, 5.77, -4.76], [-5.77, 9.616, -3.4], [-1.923, 5.77, -3.4], [-5.77, 5.77, -3.4], [1.923, 1.923, -3.4], [-1.923, 1.923, -3.4], [-9.616, 7.693, -2.04], [-1.923, 7.693, -2.04], [-5.77, 7.693, -2.04], [1.923, 3.846, -2.04], [-1.923, 3.846, -2.04], [-3.846, 7.693, -0.68], [0.0, 3.846, -0.68], [-3.846, 3.846, -0.68], [-7.693, 7.693, -0.68], [3.846, 3.846, -0.68], [-7.693, 5.77, 0.68], [0.0, 5.77, 0.68], [-3.846, 5.77, 0.68], [-7.693, 9.616, 0.68], [0.0, 1.923, 0.68], [-1.923, 5.77, 2.04], [1.923, 1.923, 2.04], [-1.923, 1.923, 2.04], [-5.77, 5.77, 2.04], [-5.77, 9.616, 2.04], [-1.923, 7.693, 3.4], [1.923, 3.846, 3.4], [-1.923, 3.846, 3.4], [-5.77, 7.693, 3.4], [-9.616, 7.693, 3.4], [0.0, 3.846, 4.76], [-7.693, 7.693, 4.76], [3.846, 3.846, 4.76], [-3.846, 3.846, 4.76], [-3.846, 7.693, 4.76], [0.029, 5.771, 6.115], [-7.724, 9.604, 6.191], [0.012, 1.914, 6.071], [-3.856, 5.78, 6.112], [-7.732, 5.773, 6.113], [-1.922, 5.754, 7.432], [-1.859, 1.894, 7.441], [-5.81, 5.788, 7.446], [1.835, 1.918, 7.521], [-5.76, 9.598, 7.556], [-1.838, 3.813, 8.77], [-5.716, 3.849, 8.75], [1.798, 3.884, 8.86], [-9.721, 7.704, 8.924], [-5.738, 7.613, 9.03], [-7.666, 5.72, 9.593], [-3.784, 3.801, 10.019], [-3.717, 6.904, 10.055], [-0.078, 4.56, 10.116], [-7.852, 11.131, 10.116], [-7.776, 8.309, 10.141], [-5.643, 7.553, 11.942], [1.695, 4.11, 12.064], [-1.33, 3.298, 12.141], [-8.606, 6.706, 12.101], [-6.505, 4.546, 12.1], [0.803, 1.105, 12.108], [-0.45, 6.252, 12.127], [-3.512, 5.382, 12.125], [-7.755, 9.671, 12.277], [-2.619, 1.965, 13.326], [0.383, 2.848, 13.317], [-6.912, 6.267, 13.322], [-3.934, 7.137, 13.317], [-1.773, 4.982, 13.336], [-6.019, 9.231, 13.352], [-4.768, 4.136, 13.367], [-9.055, 8.395, 13.4], [3.381, 3.756, 13.4], [-5.124, 5.911, 14.622], [0.007, 4.618, 14.638], [-4.409, 8.845, 14.632], [-0.904, 1.524, 14.646], [-2.181, 6.617, 14.628], [1.999, 2.457, 14.657], [-7.298, 7.884, 14.647], [-3.123, 3.711, 14.648], [-10.244, 7.198, 14.684], [-5.599, 7.561, 15.975], [-0.482, 6.275, 15.972], [0.807, 1.164, 15.984], [1.661, 4.155, 15.983], [-8.586, 6.699, 15.988], [-3.473, 5.422, 15.968], [-5.954, 9.247, 17.315], [-4.68, 4.125, 17.31], [0.45, 2.839, 17.317], [3.348, 3.787, 17.316], [-6.907, 6.354, 17.313], [-1.785, 5.071, 17.309], [-9.084, 8.351, 17.369], [-3.963, 7.067, 17.361], [-2.682, 1.941, 17.369], [-10.3, 7.138, 18.615], [-5.175, 5.859, 18.61], [-0.046, 4.578, 18.612], [2.088, 2.446, 18.618], [-4.323, 8.858, 18.612], [-3.048, 3.731, 18.608], [-7.3, 7.986, 18.616], [-2.178, 6.704, 18.608], [-0.894, 1.577, 18.614], [-7.662, 9.776, 19.866], [-6.389, 4.647, 19.857], [-1.259, 3.364, 19.853], [-8.567, 6.65, 19.912], [-3.44, 5.363, 19.911], [1.693, 4.079, 19.915], [0.74, 1.181, 19.912], [-5.666, 7.597, 19.915], [-0.543, 6.316, 19.908], [-6.87, 6.297, 21.251], [-1.764, 5.011, 21.24], [3.382, 3.723, 21.248], [0.394, 2.864, 21.236], [-6.017, 9.288, 21.255], [-4.756, 4.154, 21.244]]}}, {"contact_face": "(001)", "contact_strains_percent": [-0.8, -4.6], "area_angstrom2": 74.0, "formula": "C39Nb54Si77", "electron_barrier_eV": 0.38, "hole_barrier_eV": 0.74, "interface_energy_J_per_m2": 1.16, "rough_electron_barriers_at_the_semiconductors_upper_and_lower_faces_from_the_field_in_its_middle_eV": [0.2, 0.56], "depth_of_the_deepest_atom_whose_bonding_differs_from_the_bulks_angstrom": 3.9, "k_mesh": [6, 2, 1], "largest_force_eV_per_angstrom": 0.08, "relaxation_settled": true, "thickest_mixed_layer_angstrom": 0.0, "contact_atoms": 93, "contact_atoms_over_3.6_angstrom_from_the_semiconductors": 66, "structure_from_the_learned_potential": {"lattice_angstrom": [[3.846, 3.846, 0.0], [-11.539, 7.693, 0.0], [1.604, -2.664, 35.848]], "species": ["Nb", "Nb", "Nb", "Nb", "Nb", "Nb", "Nb", "Nb", "Nb", "C", "C", "C", "C", "C", "C", "C", "C", "C", "Nb", "Nb", "Nb", "Nb", "Nb", "Nb", "Nb", "Nb", "Nb", "Si", "Si", "Si", "Si", "Si", "Si", "Si", "Si", "Si", "Si", "Si", "Si", "Si", "Si", "Si", "Si", "Si", "Si", "Si", "Si", "Si", "Si", "Si", "Si", "Si", "Si", "Si", "Si", "Si", "Si", "Si", "Si", "Si", "Si", "Si", "Si", "Si", "Si", "Si", "Si", "Si", "Si", "Si", "Si", "Si", "Si", "Si", "Si", "Si", "Si", "Si", "Si", "Si", "Si", "Si", "Si", "Si", "Si", "Si", "Si", "Si", "Si", "Si", "Si", "Si", "Si", "Si", "Si", "Si", "Si", "Si", "Si", "Si", "Si", "Si", "Si", "Si", "Nb", "Nb", "Nb", "Nb", "Nb", "Nb", "Nb", "Nb", "Nb", "C", "C", "C", "C", "C", "C", "C", "C", "C", "Nb", "Nb", "Nb", "Nb", "Nb", "Nb", "Nb", "Nb", "Nb", "C", "C", "C", "C", "C", "C", "Nb", "Nb", "Nb", "Nb", "Nb", "Nb", "Nb", "Nb", "Nb", "C", "C", "C", "C", "C", "C", "C", "C", "C", "Nb", "Nb", "Nb", "Nb", "Nb", "Nb", "Nb", "Nb", "Nb", "C", "C", "C", "C", "C", "C"], "cartesian_positions_angstrom": [[-6.531, 5.213, -14.685], [-3.414, 6.104, -14.666], [-5.61, 8.147, -14.666], [1.713, 4.827, -14.649], [0.813, 1.697, -14.651], [-4.32, 3.01, -14.652], [-7.798, 10.328, -14.637], [-1.408, 3.945, -14.63], [-8.55, 7.414, -14.626], [-5.21, 6.466, -13.403], [-8.154, 5.662, -13.399], [-0.943, 2.193, -13.366], [-0.069, 5.258, -13.36], [-2.19, 7.305, -13.358], [2.096, 3.03, -13.346], [-10.312, 7.748, -13.301], [-3.044, 4.341, -13.3], [-7.336, 8.616, -13.284], [0.333, 3.502, -12.23], [-3.916, 7.758, -12.222], [-4.775, 4.796, -12.181], [-6.89, 6.876, -12.125], [-0.468, 0.478, -12.111], [-2.627, 2.593, -12.068], [-5.984, 9.865, -12.051], [-9.043, 9.066, -12.049], [-1.786, 5.644, -11.994], [-3.806, 6.258, -10.14], [-7.739, 10.284, -10.112], [0.063, 5.006, -10.096], [-7.741, 5.329, -10.102], [0.033, 2.105, -10.062], [-1.867, 5.719, -8.906], [-5.758, 5.763, -8.895], [-5.817, 9.66, -8.864], [-1.952, 1.924, -8.817], [-9.559, 9.614, -8.788], [-5.708, 3.828, -7.538], [-5.823, 7.697, -7.524], [-1.993, 3.848, -7.478], [-9.561, 7.693, -7.458], [1.94, 3.854, -7.444], [3.875, 3.853, -6.117], [-3.84, 7.692, -6.186], [-7.675, 7.686, -6.094], [-0.026, 3.845, -6.135], [-3.865, 3.851, -6.095], [0.0, 1.923, -4.76], [-7.693, 5.77, -4.76], [-7.693, 9.616, -4.76], [0.0, 5.77, -4.76], [-3.846, 5.77, -4.76], [-5.77, 9.616, -3.4], [-1.923, 5.77, -3.4], [-5.77, 5.77, -3.4], [1.923, 1.923, -3.4], [-1.923, 1.923, -3.4], [-9.616, 7.693, -2.04], [-1.923, 7.693, -2.04], [-5.77, 7.693, -2.04], [1.923, 3.846, -2.04], [-1.923, 3.846, -2.04], [-3.846, 7.693, -0.68], [0.0, 3.846, -0.68], [-3.846, 3.846, -0.68], [-7.693, 7.693, -0.68], [3.846, 3.846, -0.68], [-7.693, 5.77, 0.68], [0.0, 5.77, 0.68], [-3.846, 5.77, 0.68], [-7.693, 9.616, 0.68], [0.0, 1.923, 0.68], [-1.923, 5.77, 2.04], [1.923, 1.923, 2.04], [-1.923, 1.923, 2.04], [-5.77, 5.77, 2.04], [-5.77, 9.616, 2.04], [-1.923, 7.693, 3.4], [1.923, 3.846, 3.4], [-1.923, 3.846, 3.4], [-5.77, 7.693, 3.4], [-9.616, 7.693, 3.4], [0.0, 3.846, 4.76], [-7.693, 7.693, 4.76], [3.846, 3.846, 4.76], [-3.846, 3.846, 4.76], [-3.846, 7.693, 4.76], [0.024, 5.767, 6.039], [-7.334, 9.67, 6.124], [0.002, 1.879, 6.195], [-3.717, 5.784, 6.054], [-7.37, 4.955, 6.72], [-8.937, 6.511, 6.434], [-5.453, 5.89, 7.612], [-1.961, 1.886, 7.431], [-1.807, 5.84, 7.438], [-8.103, 9.71, 8.467], [0.996, 1.521, 8.366], [-6.234, 7.911, 8.64], [-3.848, 7.69, 8.699], [-9.056, 7.219, 8.613], [-4.874, 3.856, 8.737], [0.906, 4.057, 8.727], [-2.144, 3.871, 8.687], [-1.45, 1.747, 10.554], [-5.606, 5.994, 10.556], [-10.792, 7.336, 10.545], [-2.632, 6.869, 10.744], [-0.558, 4.727, 10.733], [-7.773, 8.153, 10.682], [-4.825, 9.018, 10.705], [1.624, 2.614, 10.722], [-3.521, 3.885, 10.897], [-0.137, 3.013, 11.891], [2.892, 3.916, 11.866], [-7.334, 6.431, 11.878], [-4.397, 7.274, 11.922], [-3.07, 2.127, 11.961], [-9.517, 8.562, 11.914], [-6.532, 9.477, 11.908], [-5.282, 4.325, 12.006], [-2.236, 5.169, 12.034], [0.251, 1.245, 13.176], [-6.165, 7.665, 13.194], [-8.164, 9.858, 13.204], [1.174, 4.342, 13.231], [-9.102, 6.941, 13.211], [-1.734, 3.413, 13.263], [-6.915, 4.729, 13.232], [-1.013, 6.376, 13.282], [-3.992, 5.663, 13.264], [-5.691, 6.007, 14.571], [-0.526, 4.701, 14.582], [-10.793, 7.278, 14.547], [-7.829, 8.156, 14.551], [-2.703, 6.869, 14.583], [-1.408, 1.712, 14.569], [-6.61, 9.423, 15.898], [-5.331, 4.298, 15.913], [-0.194, 3.0, 15.911], [-7.342, 6.489, 15.916], [-2.207, 5.196, 15.927], [2.928, 3.91, 15.912], [-4.4, 7.207, 15.948], [-3.107, 2.07, 15.951], [-9.522, 8.484, 15.934], [-6.966, 4.708, 17.203], [-1.83, 3.417, 17.206], [-8.241, 9.828, 17.199], [-3.985, 5.56, 17.213], [1.15, 4.27, 17.217], [-9.116, 6.84, 17.211], [-6.137, 7.696, 17.225], [-1.007, 6.408, 17.224], [0.281, 1.274, 17.227], [-4.856, 9.042, 18.486], [-3.576, 3.908, 18.474], [1.56, 2.625, 18.484], [-5.762, 5.921, 18.512], [-0.631, 4.631, 18.506], [-10.886, 7.194, 18.507], [-2.644, 6.827, 18.515], [-1.351, 1.69, 18.522], [-7.77, 8.106, 18.518], [-5.274, 4.254, 19.858], [-0.13, 2.968, 19.859], [-6.548, 9.368, 19.866], [-7.424, 6.402, 19.862], [-2.308, 5.11, 19.85], [2.839, 3.833, 19.866]]}, "structure_relaxed_in_r2scan": {"lattice_angstrom": [[3.846, 3.846, 0.0], [-11.539, 7.693, 0.0], [1.567, -2.684, 35.83]], "species": ["Nb", "Nb", "Nb", "Nb", "Nb", "Nb", "Nb", "Nb", "Nb", "C", "C", "C", "C", "C", "C", "C", "C", "C", "Nb", "Nb", "Nb", "Nb", "Nb", "Nb", "Nb", "Nb", "Nb", "Si", "Si", "Si", "Si", "Si", "Si", "Si", "Si", "Si", "Si", "Si", "Si", "Si", "Si", "Si", "Si", "Si", "Si", "Si", "Si", "Si", "Si", "Si", "Si", "Si", "Si", "Si", "Si", "Si", "Si", "Si", "Si", "Si", "Si", "Si", "Si", "Si", "Si", "Si", "Si", "Si", "Si", "Si", "Si", "Si", "Si", "Si", "Si", "Si", "Si", "Si", "Si", "Si", "Si", "Si", "Si", "Si", "Si", "Si", "Si", "Si", "Si", "Si", "Si", "Si", "Si", "Si", "Si", "Si", "Si", "Si", "Si", "Si", "Si", "Si", "Si", "Si", "Nb", "Nb", "Nb", "Nb", "Nb", "Nb", "Nb", "Nb", "Nb", "C", "C", "C", "C", "C", "C", "C", "C", "C", "Nb", "Nb", "Nb", "Nb", "Nb", "Nb", "Nb", "Nb", "Nb", "C", "C", "C", "C", "C", "C", "Nb", "Nb", "Nb", "Nb", "Nb", "Nb", "Nb", "Nb", "Nb", "C", "C", "C", "C", "C", "C", "C", "C", "C", "Nb", "Nb", "Nb", "Nb", "Nb", "Nb", "Nb", "Nb", "Nb", "C", "C", "C", "C", "C", "C"], "cartesian_positions_angstrom": [[-6.502, 5.206, -14.678], [-3.382, 6.098, -14.664], [-5.573, 8.12, -14.666], [1.752, 4.825, -14.642], [0.842, 1.687, -14.654], [-4.295, 2.991, -14.64], [-7.784, 10.325, -14.638], [-1.402, 3.929, -14.638], [-8.506, 7.409, -14.624], [-5.175, 6.467, -13.388], [-8.113, 5.658, -13.389], [-0.919, 2.192, -13.36], [-0.039, 5.231, -13.359], [-2.171, 7.299, -13.368], [2.123, 3.035, -13.343], [-10.279, 7.744, -13.323], [-3.02, 4.322, -13.304], [-7.31, 8.606, -13.296], [0.359, 3.47, -12.224], [-3.881, 7.742, -12.219], [-4.758, 4.777, -12.192], [-6.863, 6.874, -12.098], [-0.42, 0.476, -12.118], [-2.613, 2.583, -12.056], [-5.976, 9.868, -12.109], [-9.018, 9.069, -12.061], [-1.783, 5.63, -12.038], [-3.773, 6.245, -10.129], [-7.726, 10.311, -10.112], [0.024, 4.97, -10.094], [-7.792, 5.302, -10.081], [0.012, 2.054, -10.039], [-1.867, 5.719, -8.872], [-5.765, 5.762, -8.918], [-5.846, 9.659, -8.84], [-1.986, 1.952, -8.826], [-9.548, 9.593, -8.809], [-5.716, 3.83, -7.529], [-5.836, 7.688, -7.522], [-2.015, 3.852, -7.454], [-9.56, 7.688, -7.444], [1.928, 3.85, -7.473], [3.862, 3.853, -6.124], [-3.851, 7.692, -6.191], [-7.677, 7.684, -6.082], [-0.029, 3.845, -6.142], [-3.88, 3.855, -6.079], [0.0, 1.923, -4.76], [-7.693, 5.77, -4.76], [-7.693, 9.616, -4.76], [0.0, 5.77, -4.76], [-3.846, 5.77, -4.76], [-5.77, 9.616, -3.4], [-1.923, 5.77, -3.4], [-5.77, 5.77, -3.4], [1.923, 1.923, -3.4], [-1.923, 1.923, -3.4], [-9.616, 7.693, -2.04], [-1.923, 7.693, -2.04], [-5.77, 7.693, -2.04], [1.923, 3.846, -2.04], [-1.923, 3.846, -2.04], [-3.846, 7.693, -0.68], [0.0, 3.846, -0.68], [-3.846, 3.846, -0.68], [-7.693, 7.693, -0.68], [3.846, 3.846, -0.68], [-7.693, 5.77, 0.68], [0.0, 5.77, 0.68], [-3.846, 5.77, 0.68], [-7.693, 9.616, 0.68], [0.0, 1.923, 0.68], [-1.923, 5.77, 2.04], [1.923, 1.923, 2.04], [-1.923, 1.923, 2.04], [-5.77, 5.77, 2.04], [-5.77, 9.616, 2.04], [-1.923, 7.693, 3.4], [1.923, 3.846, 3.4], [-1.923, 3.846, 3.4], [-5.77, 7.693, 3.4], [-9.616, 7.693, 3.4], [0.0, 3.846, 4.76], [-7.693, 7.693, 4.76], [3.846, 3.846, 4.76], [-3.846, 3.846, 4.76], [-3.846, 7.693, 4.76], [0.06, 5.765, 6.025], [-7.299, 9.659, 6.121], [-0.007, 1.904, 6.167], [-3.728, 5.784, 6.042], [-7.34, 4.96, 6.73], [-8.918, 6.514, 6.455], [-5.415, 5.868, 7.644], [-1.942, 1.939, 7.45], [-1.799, 5.837, 7.348], [-8.08, 9.7, 8.474], [0.976, 1.656, 8.326], [-6.229, 7.904, 8.646], [-3.848, 7.659, 8.713], [-9.168, 7.386, 8.586], [-4.882, 3.787, 8.731], [0.897, 4.114, 8.737], [-2.072, 3.948, 8.689], [-1.464, 1.701, 10.615], [-5.646, 5.986, 10.594], [-10.808, 7.284, 10.585], [-2.647, 6.87, 10.769], [-0.561, 4.686, 10.763], [-7.82, 8.117, 10.696], [-4.852, 8.977, 10.752], [1.585, 2.579, 10.774], [-3.514, 3.869, 10.896], [-0.151, 2.988, 11.947], [2.863, 3.888, 11.904], [-7.361, 6.404, 11.905], [-4.422, 7.26, 11.954], [-3.1, 2.12, 11.988], [-9.544, 8.538, 11.956], [-6.568, 9.442, 11.937], [-5.283, 4.313, 12.012], [-2.255, 5.152, 12.035], [0.221, 1.211, 13.203], [-6.195, 7.631, 13.219], [-8.177, 9.829, 13.23], [1.144, 4.346, 13.268], [-9.125, 6.928, 13.234], [-1.75, 3.394, 13.282], [-6.914, 4.707, 13.256], [-1.044, 6.352, 13.292], [-4.005, 5.649, 13.281], [-5.696, 5.987, 14.588], [-0.539, 4.685, 14.602], [-10.809, 7.256, 14.564], [-7.854, 8.129, 14.572], [-2.725, 6.854, 14.599], [-1.433, 1.7, 14.588], [-6.632, 9.391, 15.909], [-5.342, 4.27, 15.921], [-0.209, 2.969, 15.922], [-7.351, 6.458, 15.918], [-2.215, 5.166, 15.931], [2.913, 3.881, 15.922], [-4.409, 7.186, 15.962], [-3.124, 2.047, 15.971], [-9.537, 8.456, 15.951], [-6.981, 4.685, 17.206], [-1.847, 3.394, 17.209], [-8.262, 9.804, 17.203], [-3.995, 5.54, 17.214], [1.136, 4.244, 17.217], [-9.13, 6.815, 17.212], [-6.148, 7.674, 17.225], [-1.015, 6.389, 17.226], [0.269, 1.255, 17.229], [-4.871, 9.026, 18.474], [-3.594, 3.892, 18.469], [1.54, 2.603, 18.48], [-5.782, 5.903, 18.505], [-0.649, 4.612, 18.507], [-10.906, 7.174, 18.503], [-2.651, 6.81, 18.51], [-1.365, 1.667, 18.519], [-7.782, 8.088, 18.511], [-5.276, 4.235, 19.85], [-0.142, 2.941, 19.849], [-6.553, 9.341, 19.852], [-7.443, 6.376, 19.854], [-2.319, 5.086, 19.84], [2.818, 3.802, 19.859]]}}, {"contact_face": "(010)", "contact_strains_percent": [5.4, -0.9], "area_angstrom2": 88.8, "formula": "C46Nb62Si104", "electron_barrier_eV": 0.34, "hole_barrier_eV": 0.78, "interface_energy_J_per_m2": 1.52, "rough_electron_barriers_at_the_semiconductors_upper_and_lower_faces_from_the_field_in_its_middle_eV": [0.41, 0.28], "k_mesh": [6, 2, 1], "largest_force_eV_per_angstrom": 0.183, "relaxation_settled": true, "thickest_mixed_layer_angstrom": 1.0, "contact_atoms": 108, "contact_atoms_over_3.6_angstrom_from_the_semiconductors": 69, "structure_from_the_learned_potential": {"lattice_angstrom": [[3.846, 3.846, 0.0], [-11.539, 11.539, 0.0], [1.757, -3.999, 38.987]], "species": ["C", "C", "C", "C", "C", "Nb", "Nb", "C", "Nb", "Nb", "Nb", "Nb", "Nb", "Nb", "Nb", "C", "C", "Nb", "Nb", "Nb", "C", "C", "C", "C", "Nb", "Nb", "Nb", "Nb", "C", "Nb", "Nb", "C", "Si", "Si", "Si", "Si", "Nb", "Si", "Si", "Si", "Si", "Si", "Si", "Si", "Si", "Si", "Si", "Si", "Si", "Si", "Si", "Si", "Si", "Si", "Si", "Si", "Si", "Si", "Si", "Si", "Si", "Si", "Si", "Si", "Si", "Si", "Si", "Si", "Si", "Si", "Si", "Si", "Si", "Si", "Si", "Si", "Si", "Si", "Si", "Si", "Si", "Si", "Si", "Si", "Si", "Si", "Si", "Si", "Si", "Si", "Si", "Si", "Si", "Si", "Si", "Si", "Si", "Si", "Si", "Si", "Si", "Si", "Si", "Si", "Si", "Si", "Si", "Si", "Si", "Si", "Si", "Si", "Si", "Si", "Si", "Si", "Si", "Si", "Si", "Si", "Si", "Si", "Si", "Si", "Si", "Si", "Si", "Si", "Si", "Si", "Si", "Si", "Si", "Nb", "Si", "Si", "Si", "Si", "C", "C", "Nb", "Nb", "Nb", "Nb", "Nb", "Nb", "C", "C", "C", "Nb", "C", "C", "C", "Nb", "Nb", "Nb", "Nb", "Nb", "Nb", "Nb", "Nb", "Nb", "Nb", "Nb", "C", "C", "C", "C", "C", "C", "C", "C", "C", "Nb", "Nb", "Nb", "Nb", "Nb", "Nb", "C", "C", "C", "C", "C", "C", "Nb", "Nb", "Nb", "Nb", "Nb", "Nb", "Nb", "Nb", "Nb", "Nb", "Nb", "Nb", "C", "C", "C", "C", "C", "C", "C", "C", "C", "Nb", "Nb", "Nb", "Nb", "Nb", "Nb"], "cartesian_positions_angstrom": [[-9.828, 11.577, -15.668], [-6.57, 10.94, -15.613], [2.358, 4.505, -15.613], [-0.829, 5.153, -15.576], [-3.372, 10.286, -15.558], [-6.207, 13.172, -15.565], [-6.934, 8.7, -15.517], [-4.023, 5.799, -15.496], [-1.126, 2.881, -15.504], [-0.57, 7.43, -15.46], [1.965, 2.298, -15.517], [-3.643, 8.031, -15.439], [0.113, 0.281, -14.208], [0.724, 4.854, -14.169], [-8.157, 11.331, -14.181], [-8.53, 9.055, -14.086], [-7.924, 13.506, -14.096], [-5.001, 10.6, -14.036], [-2.418, 5.452, -13.994], [-5.647, 6.141, -13.982], [0.468, 2.561, -14.002], [-2.728, 3.214, -13.972], [-5.32, 8.376, -13.931], [-2.113, 7.714, -13.876], [-6.311, 13.313, -12.643], [-7.028, 8.915, -12.592], [-1.082, 2.671, -12.569], [-0.391, 7.508, -12.528], [-6.645, 11.13, -12.574], [2.058, 2.089, -12.538], [-3.805, 7.886, -12.467], [-3.971, 5.773, -12.253], [-0.525, 4.971, -11.883], [-3.282, 10.388, -11.81], [-0.035, 0.102, -11.578], [-8.291, 11.359, -11.543], [-5.536, 11.128, -10.815], [-3.875, 5.499, -10.393], [0.06, 2.038, -10.268], [-7.626, 13.424, -10.252], [-7.797, 9.441, -10.13], [-0.031, 6.442, -10.12], [-3.852, 8.991, -10.041], [-1.967, 5.82, -8.926], [-1.884, 9.541, -8.9], [-1.902, 2.035, -8.918], [1.965, 1.956, -8.89], [-5.806, 13.429, -8.742], [-5.802, 9.546, -8.733], [1.928, 3.916, -7.557], [-1.89, 3.913, -7.511], [-1.937, 7.678, -7.474], [-9.625, 11.579, -7.484], [-5.767, 7.587, -7.482], [-5.766, 11.502, -7.406], [-7.671, 7.68, -6.101], [-7.716, 11.534, -6.107], [-3.831, 3.838, -6.138], [-3.847, 7.694, -6.112], [-11.558, 11.556, -6.142], [0.023, 3.86, -6.142], [-7.693, 9.616, -4.76], [-7.693, 13.462, -4.76], [-3.846, 5.77, -4.76], [-3.846, 9.616, -4.76], [0.0, 1.923, -4.76], [0.0, 5.77, -4.76], [-5.77, 5.77, -3.4], [-5.77, 9.616, -3.4], [-1.923, 1.923, -3.4], [-1.923, 5.77, -3.4], [-9.616, 9.616, -3.4], [-9.616, 13.462, -3.4], [-5.77, 7.693, -2.04], [-5.77, 11.539, -2.04], [-1.923, 3.846, -2.04], [-1.923, 7.693, -2.04], [-9.616, 11.539, -2.04], [1.923, 3.846, -2.04], [-3.846, 3.846, -0.68], [-3.846, 7.693, -0.68], [-11.539, 11.539, -0.68], [0.0, 3.846, -0.68], [-7.693, 7.693, -0.68], [-7.693, 11.539, -0.68], [-3.846, 5.77, 0.68], [-3.846, 9.616, 0.68], [0.0, 1.923, 0.68], [0.0, 5.77, 0.68], [-7.693, 9.616, 0.68], [-7.693, 13.462, 0.68], [-1.923, 1.923, 2.04], [-1.923, 5.77, 2.04], [-9.616, 9.616, 2.04], [-9.616, 13.462, 2.04], [-5.77, 5.77, 2.04], [-5.77, 9.616, 2.04], [-1.923, 3.846, 3.4], [-1.923, 7.693, 3.4], [-9.616, 11.539, 3.4], [1.923, 3.846, 3.4], [-5.77, 7.693, 3.4], [-5.77, 11.539, 3.4], [-11.539, 11.539, 4.76], [0.0, 3.846, 4.76], [-7.693, 7.693, 4.76], [-7.693, 11.539, 4.76], [-3.846, 3.846, 4.76], [-3.846, 7.693, 4.76], [0.009, 1.921, 6.137], [-0.003, 5.766, 6.157], [-7.7, 9.626, 6.118], [-7.683, 13.482, 6.14], [-3.839, 5.753, 6.1], [-3.867, 9.609, 6.096], [-1.934, 9.548, 7.402], [-5.779, 9.636, 7.462], [-9.593, 9.666, 7.509], [-1.965, 5.675, 7.518], [1.939, 2.022, 7.508], [1.94, 5.74, 7.526], [-5.817, 7.637, 8.707], [-2.037, 7.638, 8.801], [-9.585, 11.641, 8.819], [-5.713, 11.561, 8.842], [-1.94, 3.77, 8.939], [1.898, 3.883, 9.002], [-0.092, 6.989, 10.049], [-7.631, 11.629, 10.181], [0.072, 0.389, 10.207], [-3.796, 11.368, 10.208], [-4.086, 7.414, 10.233], [-0.082, 4.044, 10.424], [-1.904, 8.929, 11.099], [-7.68, 9.67, 11.465], [-7.37, 13.869, 11.506], [-4.491, 9.362, 11.593], [-3.39, 4.476, 11.886], [-0.214, 3.707, 12.281], [-9.437, 9.951, 12.299], [-0.554, 1.678, 12.462], [-0.125, 5.879, 12.496], [-5.822, 11.62, 12.587], [-6.423, 7.484, 12.595], [-8.992, 12.099, 12.574], [-3.3, 6.81, 12.615], [1.593, 5.646, 13.873], [0.924, 1.161, 13.913], [-1.635, 6.324, 13.991], [-1.954, 4.087, 14.021], [-7.431, 12.0, 14.04], [-4.21, 11.418, 14.084], [-4.844, 6.992, 14.085], [-1.259, 8.529, 14.088], [1.176, 3.417, 14.084], [-7.795, 9.747, 14.145], [-7.068, 14.269, 14.142], [-4.5, 9.261, 14.228], [-0.741, 1.478, 15.447], [0.048, 5.971, 15.466], [-9.002, 12.378, 15.493], [-5.897, 11.738, 15.519], [-6.369, 7.231, 15.54], [-3.249, 6.66, 15.531], [-0.337, 3.724, 15.53], [-3.541, 4.379, 15.569], [2.828, 3.083, 15.566], [-2.87, 8.866, 15.601], [-9.358, 10.124, 15.603], [-6.124, 9.494, 15.636], [1.582, 5.653, 17.118], [-4.813, 6.931, 17.165], [-7.442, 12.06, 17.148], [-7.132, 14.173, 17.15], [-1.951, 3.916, 17.109], [-4.519, 9.041, 17.194], [1.272, 3.545, 17.133], [-1.267, 8.663, 17.155], [-7.728, 9.947, 17.161], [2.83, 3.092, 18.705], [-3.524, 4.36, 18.708], [-6.123, 9.492, 18.711], [-0.348, 3.73, 18.72], [-2.89, 8.848, 18.729], [-9.352, 10.138, 18.716], [-0.744, 1.472, 18.812], [-3.278, 6.588, 18.816], [-5.878, 11.722, 18.795], [-8.968, 12.401, 18.798], [0.05, 5.991, 18.812], [-6.366, 7.268, 18.813], [1.18, 3.392, 20.196], [-1.356, 8.512, 20.189], [-7.801, 9.798, 20.163], [-7.042, 14.325, 20.175], [-1.873, 4.063, 20.193], [-4.446, 9.188, 20.181], [1.576, 5.651, 20.288], [-4.815, 6.924, 20.269], [-7.428, 12.06, 20.248], [0.905, 1.166, 20.29], [-1.602, 6.281, 20.296], [-4.202, 11.418, 20.261], [-0.352, 3.728, 21.884], [-2.891, 8.848, 21.828], [-9.352, 10.137, 21.82], [-9.041, 12.246, 21.82], [-0.034, 5.834, 21.897], [-6.458, 7.122, 21.807], [-0.655, 1.616, 21.893], [-3.189, 6.732, 21.856], [-5.803, 11.88, 21.791]]}, "structure_relaxed_in_r2scan": {"lattice_angstrom": [[3.846, 3.846, 0.0], [-11.539, 11.539, 0.0], [1.719, -4.036, 38.989]], "species": ["C", "C", "C", "C", "C", "Nb", "Nb", "C", "Nb", "Nb", "Nb", "Nb", "Nb", "Nb", "Nb", "C", "C", "Nb", "Nb", "Nb", "C", "C", "C", "C", "Nb", "Nb", "Nb", "Nb", "C", "Nb", "Nb", "C", "Si", "Si", "Si", "Si", "Nb", "Si", "Si", "Si", "Si", "Si", "Si", "Si", "Si", "Si", "Si", "Si", "Si", "Si", "Si", "Si", "Si", "Si", "Si", "Si", "Si", "Si", "Si", "Si", "Si", "Si", "Si", "Si", "Si", "Si", "Si", "Si", "Si", "Si", "Si", "Si", "Si", "Si", "Si", "Si", "Si", "Si", "Si", "Si", "Si", "Si", "Si", "Si", "Si", "Si", "Si", "Si", "Si", "Si", "Si", "Si", "Si", "Si", "Si", "Si", "Si", "Si", "Si", "Si", "Si", "Si", "Si", "Si", "Si", "Si", "Si", "Si", "Si", "Si", "Si", "Si", "Si", "Si", "Si", "Si", "Si", "Si", "Si", "Si", "Si", "Si", "Si", "Si", "Si", "Si", "Si", "Si", "Si", "Si", "Si", "Si", "Si", "Nb", "Si", "Si", "Si", "Si", "C", "C", "Nb", "Nb", "Nb", "Nb", "Nb", "Nb", "C", "C", "C", "Nb", "C", "C", "C", "Nb", "Nb", "Nb", "Nb", "Nb", "Nb", "Nb", "Nb", "Nb", "Nb", "Nb", "C", "C", "C", "C", "C", "C", "C", "C", "C", "Nb", "Nb", "Nb", "Nb", "Nb", "Nb", "C", "C", "C", "C", "C", "C", "Nb", "Nb", "Nb", "Nb", "Nb", "Nb", "Nb", "Nb", "Nb", "Nb", "Nb", "Nb", "C", "C", "C", "C", "C", "C", "C", "C", "C", "Nb", "Nb", "Nb", "Nb", "Nb", "Nb"], "cartesian_positions_angstrom": [[-9.751, 11.598, -15.678], [-6.486, 10.954, -15.633], [2.419, 4.523, -15.614], [-0.769, 5.171, -15.574], [-3.313, 10.309, -15.568], [-6.132, 13.168, -15.548], [-6.869, 8.722, -15.499], [-3.968, 5.819, -15.502], [-1.06, 2.889, -15.498], [-0.511, 7.432, -15.434], [2.033, 2.331, -15.514], [-3.578, 8.057, -15.414], [0.202, 0.314, -14.225], [0.795, 4.876, -14.156], [-8.084, 11.321, -14.196], [-8.453, 9.063, -14.067], [-7.871, 13.517, -14.082], [-4.94, 10.63, -14.031], [-2.353, 5.467, -13.972], [-5.602, 6.152, -13.972], [0.543, 2.589, -14.014], [-2.694, 3.242, -13.969], [-5.237, 8.391, -13.924], [-2.04, 7.724, -13.871], [-6.227, 13.454, -12.629], [-6.948, 8.892, -12.576], [-1.011, 2.696, -12.599], [-0.347, 7.534, -12.508], [-6.57, 11.172, -12.568], [2.128, 2.006, -12.522], [-3.72, 7.88, -12.472], [-3.936, 5.784, -12.254], [-0.45, 4.982, -11.833], [-3.289, 10.381, -11.777], [-0.042, 0.161, -11.607], [-8.212, 11.361, -11.547], [-5.566, 11.179, -10.792], [-3.892, 5.526, -10.39], [-0.063, 2.057, -10.238], [-7.596, 13.452, -10.297], [-7.758, 9.485, -10.154], [-0.066, 6.394, -10.068], [-3.922, 9.002, -10.049], [-2.003, 5.798, -8.903], [-1.938, 9.542, -8.923], [-1.965, 2.012, -8.85], [1.927, 1.958, -8.973], [-5.792, 13.402, -8.745], [-5.823, 9.54, -8.701], [1.901, 3.874, -7.55], [-1.921, 3.899, -7.477], [-1.958, 7.68, -7.481], [-9.626, 11.579, -7.528], [-5.785, 7.575, -7.474], [-5.763, 11.491, -7.386], [-7.673, 7.678, -6.088], [-7.73, 11.538, -6.116], [-3.86, 3.839, -6.131], [-3.859, 7.699, -6.113], [-11.56, 11.55, -6.159], [0.005, 3.852, -6.131], [-7.693, 9.616, -4.76], [-7.693, 13.462, -4.76], [-3.846, 5.77, -4.76], [-3.846, 9.616, -4.76], [0.0, 1.923, -4.76], [0.0, 5.77, -4.76], [-5.77, 5.77, -3.4], [-5.77, 9.616, -3.4], [-1.923, 1.923, -3.4], [-1.923, 5.77, -3.4], [-9.616, 9.616, -3.4], [-9.616, 13.462, -3.4], [-5.77, 7.693, -2.04], [-5.77, 11.539, -2.04], [-1.923, 3.846, -2.04], [-1.923, 7.693, -2.04], [-9.616, 11.539, -2.04], [1.923, 3.846, -2.04], [-3.846, 3.846, -0.68], [-3.846, 7.693, -0.68], [-11.539, 11.539, -0.68], [0.0, 3.846, -0.68], [-7.693, 7.693, -0.68], [-7.693, 11.539, -0.68], [-3.846, 5.77, 0.68], [-3.846, 9.616, 0.68], [0.0, 1.923, 0.68], [0.0, 5.77, 0.68], [-7.693, 9.616, 0.68], [-7.693, 13.462, 0.68], [-1.923, 1.923, 2.04], [-1.923, 5.77, 2.04], [-9.616, 9.616, 2.04], [-9.616, 13.462, 2.04], [-5.77, 5.77, 2.04], [-5.77, 9.616, 2.04], [-1.923, 3.846, 3.4], [-1.923, 7.693, 3.4], [-9.616, 11.539, 3.4], [1.923, 3.846, 3.4], [-5.77, 7.693, 3.4], [-5.77, 11.539, 3.4], [-11.539, 11.539, 4.76], [0.0, 3.846, 4.76], [-7.693, 7.693, 4.76], [-7.693, 11.539, 4.76], [-3.846, 3.846, 4.76], [-3.846, 7.693, 4.76], [-0.011, 1.919, 6.13], [-0.017, 5.772, 6.175], [-7.696, 9.63, 6.119], [-7.695, 13.477, 6.122], [-3.843, 5.753, 6.096], [-3.87, 9.619, 6.092], [-1.934, 9.568, 7.395], [-5.77, 9.663, 7.475], [-9.615, 9.672, 7.48], [-1.989, 5.705, 7.54], [1.921, 2.015, 7.477], [1.932, 5.749, 7.539], [-5.793, 7.657, 8.696], [-2.056, 7.678, 8.823], [-9.64, 11.64, 8.786], [-5.738, 11.606, 8.867], [-1.963, 3.785, 8.96], [1.882, 3.859, 8.988], [-0.109, 6.927, 10.034], [-7.707, 11.682, 10.149], [0.047, 0.326, 10.204], [-3.777, 11.497, 10.187], [-4.151, 7.485, 10.333], [-0.073, 4.036, 10.412], [-1.93, 8.769, 11.177], [-7.694, 9.739, 11.475], [-7.34, 13.824, 11.476], [-4.448, 9.459, 11.596], [-3.344, 4.39, 11.832], [-0.194, 3.665, 12.27], [-9.442, 9.905, 12.293], [-0.536, 1.646, 12.479], [-0.062, 5.821, 12.509], [-5.808, 11.54, 12.591], [-6.418, 7.504, 12.563], [-8.92, 12.09, 12.602], [-3.26, 6.698, 12.621], [1.62, 5.601, 13.9], [0.949, 1.128, 13.921], [-1.578, 6.263, 14.015], [-1.94, 4.052, 14.034], [-7.388, 12.0, 14.063], [-4.196, 11.412, 14.086], [-4.814, 6.952, 14.056], [-1.222, 8.469, 14.098], [1.22, 3.366, 14.079], [-7.734, 9.742, 14.157], [-7.043, 14.279, 14.14], [-4.479, 9.225, 14.238], [-0.707, 1.44, 15.43], [0.08, 5.921, 15.464], [-8.981, 12.352, 15.488], [-5.864, 11.732, 15.524], [-6.34, 7.19, 15.507], [-3.238, 6.642, 15.52], [-0.3, 3.694, 15.544], [-3.505, 4.345, 15.59], [2.849, 3.058, 15.585], [-2.834, 8.833, 15.599], [-9.329, 10.098, 15.614], [-6.109, 9.467, 15.651], [1.613, 5.624, 17.13], [-4.79, 6.908, 17.159], [-7.418, 12.046, 17.156], [-7.113, 14.145, 17.153], [-1.932, 3.868, 17.122], [-4.512, 9.018, 17.193], [1.307, 3.532, 17.15], [-1.242, 8.65, 17.152], [-7.687, 9.938, 17.172], [2.855, 3.068, 18.717], [-3.505, 4.335, 18.711], [-6.1, 9.474, 18.715], [-0.324, 3.706, 18.717], [-2.867, 8.825, 18.715], [-9.326, 10.12, 18.714], [-0.72, 1.45, 18.836], [-3.255, 6.568, 18.831], [-5.846, 11.705, 18.82], [-8.946, 12.376, 18.823], [0.063, 5.966, 18.839], [-6.345, 7.242, 18.815], [1.206, 3.367, 20.19], [-1.332, 8.489, 20.171], [-7.769, 9.777, 20.161], [-7.019, 14.306, 20.166], [-1.861, 4.046, 20.186], [-4.424, 9.17, 20.165], [1.597, 5.63, 20.309], [-4.794, 6.906, 20.271], [-7.406, 12.041, 20.267], [0.93, 1.148, 20.299], [-1.582, 6.259, 20.294], [-4.174, 11.4, 20.262], [-0.337, 3.708, 21.895], [-2.863, 8.823, 21.842], [-9.332, 10.123, 21.825], [-9.02, 12.22, 21.824], [-0.027, 5.8, 21.899], [-6.441, 7.096, 21.79], [-0.63, 1.611, 21.894], [-3.16, 6.716, 21.857], [-5.767, 11.864, 21.788]]}}, {"contact_face": "(021)", "contact_strains_percent": [1.6, -5.4], "area_angstrom2": 74.0, "formula": "C34Nb49Si84", "electron_barrier_eV": 0.43, "hole_barrier_eV": 0.69, "interface_energy_J_per_m2": 1.42, "rough_electron_barriers_at_the_semiconductors_upper_and_lower_faces_from_the_field_in_its_middle_eV": [0.53, 0.33], "k_mesh": [6, 2, 1], "largest_force_eV_per_angstrom": 0.098, "relaxation_settled": true, "thickest_mixed_layer_angstrom": 1.2, "contact_atoms": 83, "contact_atoms_over_3.6_angstrom_from_the_semiconductors": 49, "structure_from_the_learned_potential": {"lattice_angstrom": [[3.846, 3.846, 0.0], [-11.539, 7.693, 0.0], [-3.738, 4.63, 36.39]], "species": ["C", "C", "Nb", "Nb", "C", "C", "Nb", "Nb", "C", "C", "Nb", "Nb", "Nb", "Nb", "C", "Nb", "Nb", "C", "Si", "Si", "Nb", "Nb", "Si", "Si", "Si", "Si", "Si", "Si", "Si", "Si", "Si", "Si", "Si", "Si", "Si", "Si", "Si", "Si", "Si", "Si", "Si", "Si", "Si", "Si", "Si", "Si", "Si", "Si", "Si", "Si", "Si", "Si", "Si", "Si", "Si", "Si", "Si", "Si", "Si", "Si", "Si", "Si", "Si", "Si", "Si", "Si", "Si", "Si", "Si", "Si", "Si", "Si", "Si", "Si", "Si", "Si", "Si", "Si", "Si", "Si", "Si", "Si", "Si", "Si", "Si", "Si", "Si", "Si", "Si", "Si", "Si", "Si", "Si", "Si", "Si", "Si", "Si", "Si", "Si", "Si", "Nb", "Si", "Si", "Nb", "Nb", "Si", "Si", "Nb", "Nb", "C", "C", "Nb", "Nb", "Nb", "Nb", "C", "C", "Nb", "Nb", "C", "C", "Nb", "Nb", "C", "C", "Nb", "Nb", "C", "C", "Nb", "Nb", "C", "C", "Nb", "Nb", "Nb", "Nb", "C", "C", "Nb", "Nb", "C", "C", "Nb", "Nb", "C", "C", "Nb", "Nb", "C", "C", "Nb", "Nb", "C", "C", "Nb", "Nb", "Nb", "Nb", "C", "C", "Nb", "Nb", "C", "C", "Nb", "Nb"], "cartesian_positions_angstrom": [[1.939, 4.574, -13.753], [-3.836, 8.434, -13.699], [-0.201, 5.202, -13.398], [-5.944, 9.133, -13.219], [-2.31, 5.829, -13.173], [-8.059, 9.747, -13.127], [1.338, 2.687, -13.008], [-4.405, 6.572, -12.916], [-0.786, 3.274, -12.503], [-6.519, 7.149, -12.482], [-8.583, 7.851, -12.399], [-2.875, 3.902, -12.302], [-1.399, 1.402, -11.678], [-7.112, 5.23, -11.622], [0.313, 5.763, -11.448], [-1.837, 6.518, -11.244], [-7.885, 10.376, -11.029], [-3.855, 7.185, -10.779], [1.146, 1.234, -10.748], [-9.205, 6.228, -10.657], [0.043, 3.79, -10.598], [-5.84, 7.632, -10.47], [-4.001, 5.344, -10.262], [-3.498, 2.743, -9.773], [-5.999, 5.464, -9.013], [-1.493, 1.942, -8.892], [-1.817, 5.71, -8.784], [-9.224, 9.694, -8.759], [-6.637, 9.662, -8.692], [-5.873, 7.592, -7.645], [-1.821, 3.802, -7.466], [-1.968, 7.615, -7.416], [-9.619, 7.702, -7.49], [1.984, 3.917, -7.464], [3.875, 3.873, -6.09], [-3.939, 7.689, -6.163], [-7.701, 7.647, -6.145], [0.061, 3.866, -6.093], [-3.822, 3.847, -6.135], [0.0, 1.923, -4.76], [-7.693, 5.77, -4.76], [-7.693, 9.616, -4.76], [0.0, 5.77, -4.76], [-3.846, 5.77, -4.76], [-5.77, 9.616, -3.4], [-1.923, 5.77, -3.4], [-5.77, 5.77, -3.4], [1.923, 1.923, -3.4], [-1.923, 1.923, -3.4], [-9.616, 7.693, -2.04], [-1.923, 7.693, -2.04], [-5.77, 7.693, -2.04], [1.923, 3.846, -2.04], [-1.923, 3.846, -2.04], [-3.846, 7.693, -0.68], [0.0, 3.846, -0.68], [-3.846, 3.846, -0.68], [-7.693, 7.693, -0.68], [3.846, 3.846, -0.68], [-7.693, 5.77, 0.68], [0.0, 5.77, 0.68], [-3.846, 5.77, 0.68], [-7.693, 9.616, 0.68], [0.0, 1.923, 0.68], [-1.923, 5.77, 2.04], [1.923, 1.923, 2.04], [-1.923, 1.923, 2.04], [-5.77, 5.77, 2.04], [-5.77, 9.616, 2.04], [-1.923, 7.693, 3.4], [1.923, 3.846, 3.4], [-1.923, 3.846, 3.4], [-5.77, 7.693, 3.4], [-9.616, 7.693, 3.4], [0.0, 3.846, 4.76], [-7.693, 7.693, 4.76], [3.846, 3.846, 4.76], [-3.846, 3.846, 4.76], [-3.846, 7.693, 4.76], [0.014, 5.776, 6.099], [-7.709, 9.613, 6.116], [-0.026, 1.928, 6.118], [-3.851, 5.767, 6.143], [-7.664, 5.762, 6.148], [-5.778, 9.594, 7.457], [-1.886, 5.814, 7.447], [-1.946, 1.932, 7.49], [1.89, 1.944, 7.466], [-5.744, 5.728, 7.574], [-9.702, 7.691, 8.772], [-1.938, 3.909, 8.792], [-5.727, 7.696, 8.861], [-1.838, 7.621, 8.981], [1.872, 3.868, 8.873], [-7.768, 7.694, 10.08], [-0.075, 3.835, 10.236], [-11.587, 7.684, 10.223], [-3.637, 4.102, 10.38], [-3.882, 7.641, 10.382], [-1.118, 1.906, 11.234], [-1.674, 6.267, 11.349], [-7.011, 5.855, 11.252], [-7.817, 9.51, 11.49], [-4.607, 5.782, 12.307], [1.187, 1.977, 12.466], [-0.036, 4.569, 12.52], [-5.825, 8.418, 12.52], [-2.925, 3.193, 12.843], [-8.762, 7.108, 12.951], [-5.086, 3.758, 13.082], [-10.793, 7.783, 13.268], [-3.307, 8.309, 13.464], [2.505, 4.539, 13.589], [-7.608, 9.697, 14.15], [-1.881, 5.75, 14.162], [-3.954, 6.43, 14.314], [1.852, 2.648, 14.405], [-6.071, 7.052, 14.798], [-0.282, 3.227, 14.835], [-8.189, 7.722, 14.922], [-2.435, 3.844, 14.923], [-4.541, 4.472, 15.084], [-10.266, 8.396, 15.26], [-6.669, 5.152, 15.506], [-0.88, 1.339, 15.592], [0.835, 5.902, 15.937], [-4.934, 9.741, 15.926], [-1.284, 6.5, 16.137], [-7.033, 10.365, 16.173], [2.41, 3.34, 16.436], [-3.376, 7.172, 16.376], [0.249, 3.921, 16.788], [-5.522, 7.753, 16.736], [-7.584, 8.429, 16.986], [-1.822, 4.581, 17.01], [-0.446, 2.021, 17.699], [-6.218, 5.852, 17.65], [-8.248, 6.531, 17.91], [-2.484, 2.691, 17.928], [-6.553, 10.949, 18.281], [-0.79, 7.106, 18.251], [-2.884, 7.792, 18.49], [2.894, 3.956, 18.54], [-4.998, 8.397, 18.701], [0.774, 4.565, 18.74], [-7.118, 9.102, 19.1], [-1.346, 5.261, 19.108], [-9.24, 9.816, 19.506], [-3.469, 5.964, 19.477], [0.19, 2.734, 19.734], [-5.587, 6.575, 19.694], [-7.681, 7.265, 19.938], [-1.904, 3.419, 19.971], [-9.83, 7.837, 20.301], [-4.052, 3.99, 20.294], [-6.09, 4.664, 20.52], [-0.324, 0.822, 20.572], [-6.66, 9.792, 21.22], [-0.87, 5.947, 21.2], [-2.937, 6.606, 21.426], [-8.709, 10.458, 21.469], [-5.091, 7.194, 21.811], [0.703, 3.352, 21.855], [-1.408, 4.023, 22.082], [-7.18, 7.862, 22.072], [-3.523, 4.638, 22.283], [-9.291, 8.486, 22.284]]}, "structure_relaxed_in_r2scan": {"lattice_angstrom": [[3.846, 3.846, 0.0], [-11.539, 7.693, 0.0], [-3.714, 4.501, 36.401]], "species": ["C", "C", "Nb", "Nb", "C", "C", "Nb", "Nb", "C", "C", "Nb", "Nb", "Nb", "Nb", "C", "Nb", "Nb", "C", "Si", "Si", "Nb", "Nb", "Si", "Si", "Si", "Si", "Si", "Si", "Si", "Si", "Si", "Si", "Si", "Si", "Si", "Si", "Si", "Si", "Si", "Si", "Si", "Si", "Si", "Si", "Si", "Si", "Si", "Si", "Si", "Si", "Si", "Si", "Si", "Si", "Si", "Si", "Si", "Si", "Si", "Si", "Si", "Si", "Si", "Si", "Si", "Si", "Si", "Si", "Si", "Si", "Si", "Si", "Si", "Si", "Si", "Si", "Si", "Si", "Si", "Si", "Si", "Si", "Si", "Si", "Si", "Si", "Si", "Si", "Si", "Si", "Si", "Si", "Si", "Si", "Si", "Si", "Si", "Si", "Si", "Si", "Nb", "Si", "Si", "Nb", "Nb", "Si", "Si", "Nb", "Nb", "C", "C", "Nb", "Nb", "Nb", "Nb", "C", "C", "Nb", "Nb", "C", "C", "Nb", "Nb", "C", "C", "Nb", "Nb", "C", "C", "Nb", "Nb", "C", "C", "Nb", "Nb", "Nb", "Nb", "C", "C", "Nb", "Nb", "C", "C", "Nb", "Nb", "C", "C", "Nb", "Nb", "C", "C", "Nb", "Nb", "C", "C", "Nb", "Nb", "Nb", "Nb", "C", "C", "Nb", "Nb", "C", "C", "Nb", "Nb"], "cartesian_positions_angstrom": [[1.913, 4.68, -13.762], [-3.852, 8.547, -13.71], [-0.236, 5.335, -13.397], [-5.977, 9.253, -13.23], [-2.327, 5.95, -13.185], [-8.067, 9.858, -13.135], [1.329, 2.806, -12.972], [-4.414, 6.705, -12.95], [-0.814, 3.399, -12.55], [-6.535, 7.263, -12.47], [-8.584, 7.96, -12.409], [-2.886, 4.019, -12.301], [-1.383, 1.519, -11.705], [-7.185, 5.352, -11.631], [0.332, 5.869, -11.475], [-1.868, 6.613, -11.246], [-7.97, 10.495, -11.06], [-3.854, 7.306, -10.792], [1.16, 1.347, -10.702], [-9.311, 6.318, -10.699], [-0.073, 3.937, -10.652], [-5.811, 7.694, -10.451], [-3.888, 5.48, -10.146], [-3.47, 2.837, -9.786], [-5.981, 5.509, -9.041], [-1.507, 1.906, -8.944], [-1.794, 5.735, -8.778], [-9.168, 9.642, -8.704], [-6.671, 9.658, -8.693], [-5.881, 7.6, -7.617], [-1.837, 3.784, -7.501], [-1.951, 7.654, -7.428], [-9.634, 7.66, -7.471], [1.967, 3.908, -7.471], [3.855, 3.871, -6.087], [-3.932, 7.696, -6.166], [-7.711, 7.64, -6.129], [0.041, 3.861, -6.106], [-3.813, 3.85, -6.13], [0.0, 1.923, -4.76], [-7.693, 5.77, -4.76], [-7.693, 9.616, -4.76], [0.0, 5.77, -4.76], [-3.846, 5.77, -4.76], [-5.77, 9.616, -3.4], [-1.923, 5.77, -3.4], [-5.77, 5.77, -3.4], [1.923, 1.923, -3.4], [-1.923, 1.923, -3.4], [-9.616, 7.693, -2.04], [-1.923, 7.693, -2.04], [-5.77, 7.693, -2.04], [1.923, 3.846, -2.04], [-1.923, 3.846, -2.04], [-3.846, 7.693, -0.68], [0.0, 3.846, -0.68], [-3.846, 3.846, -0.68], [-7.693, 7.693, -0.68], [3.846, 3.846, -0.68], [-7.693, 5.77, 0.68], [0.0, 5.77, 0.68], [-3.846, 5.77, 0.68], [-7.693, 9.616, 0.68], [0.0, 1.923, 0.68], [-1.923, 5.77, 2.04], [1.923, 1.923, 2.04], [-1.923, 1.923, 2.04], [-5.77, 5.77, 2.04], [-5.77, 9.616, 2.04], [-1.923, 7.693, 3.4], [1.923, 3.846, 3.4], [-1.923, 3.846, 3.4], [-5.77, 7.693, 3.4], [-9.616, 7.693, 3.4], [0.0, 3.846, 4.76], [-7.693, 7.693, 4.76], [3.846, 3.846, 4.76], [-3.846, 3.846, 4.76], [-3.846, 7.693, 4.76], [0.011, 5.773, 6.102], [-7.708, 9.616, 6.113], [-0.015, 1.933, 6.12], [-3.85, 5.769, 6.137], [-7.657, 5.762, 6.138], [-5.769, 9.596, 7.438], [-1.895, 5.823, 7.458], [-1.937, 1.933, 7.488], [1.904, 1.968, 7.476], [-5.745, 5.726, 7.565], [-9.677, 7.697, 8.752], [-1.949, 3.91, 8.783], [-5.704, 7.701, 8.839], [-1.85, 7.633, 8.995], [1.92, 3.882, 8.903], [-7.743, 7.693, 10.064], [-0.075, 3.864, 10.223], [-11.506, 7.697, 10.247], [-3.624, 4.058, 10.405], [-3.884, 7.638, 10.373], [-1.105, 1.962, 11.269], [-1.707, 6.248, 11.409], [-7.03, 5.853, 11.271], [-7.897, 9.524, 11.504], [-4.606, 5.812, 12.349], [1.152, 1.932, 12.479], [-0.053, 4.572, 12.513], [-5.885, 8.421, 12.571], [-2.924, 3.197, 12.838], [-8.755, 7.099, 12.993], [-5.096, 3.798, 13.124], [-10.801, 7.754, 13.32], [-3.329, 8.324, 13.508], [2.474, 4.49, 13.604], [-7.617, 9.664, 14.21], [-1.896, 5.764, 14.182], [-3.948, 6.424, 14.351], [1.843, 2.612, 14.432], [-6.085, 7.041, 14.816], [-0.307, 3.207, 14.823], [-8.223, 7.698, 14.96], [-2.446, 3.85, 14.937], [-4.545, 4.473, 15.106], [-10.297, 8.37, 15.28], [-6.678, 5.141, 15.522], [-0.909, 1.322, 15.586], [0.808, 5.876, 15.941], [-4.965, 9.7, 15.96], [-1.296, 6.493, 16.161], [-7.055, 10.345, 16.205], [2.398, 3.327, 16.46], [-3.385, 7.169, 16.409], [0.23, 3.9, 16.781], [-5.535, 7.731, 16.758], [-7.594, 8.393, 17.004], [-1.831, 4.548, 17.006], [-0.465, 2.022, 17.721], [-6.228, 5.856, 17.678], [-8.263, 6.516, 17.934], [-2.501, 2.675, 17.94], [-6.557, 10.923, 18.297], [-0.792, 7.079, 18.258], [-2.878, 7.781, 18.504], [2.892, 3.946, 18.55], [-4.99, 8.382, 18.712], [0.768, 4.554, 18.739], [-7.127, 9.091, 19.116], [-1.356, 5.251, 19.115], [-9.256, 9.807, 19.527], [-3.48, 5.945, 19.489], [0.179, 2.722, 19.737], [-5.596, 6.557, 19.708], [-7.683, 7.265, 19.952], [-1.913, 3.422, 19.981], [-9.828, 7.826, 20.301], [-4.05, 3.979, 20.295], [-6.093, 4.633, 20.522], [-0.323, 0.799, 20.565], [-6.659, 9.796, 21.235], [-0.879, 5.949, 21.217], [-2.939, 6.605, 21.446], [-8.706, 10.46, 21.476], [-5.098, 7.166, 21.813], [0.7, 3.328, 21.839], [-1.398, 4.014, 22.082], [-7.176, 7.858, 22.066], [-3.508, 4.641, 22.28], [-9.262, 8.487, 22.275]]}}], "notes_on_the_results": {"notes": ["the search could add or remove atoms at the chemical potentials given, as if from a reservoir, and the interface energy includes what that gained; had the two crystals been their only source, with pure elements left over, the same cells would give 1.86 J/m², or less if those elements reacted in turn"]}, "run_times": ["structure search with the learned potential PET-MAD, 8 runs (97 to 219 atoms): 547 to 1,253 s each on 16 vCPUs (AMD EPYC).", "r²SCAN relaxation in our DFT code, 4 runs (167 to 212 atoms): 217 to 876 s each on 16 vCPUs (AMD EPYC, Intel Xeon).", "r²SCAN single point in our DFT code (180 atoms): 806 s on 16 vCPUs (Intel Xeon).", "r²SCAN single point in our DFT code, 3 runs (167 to 212 atoms): 117 to 330 s each on 16 vCPUs (AMD EPYC, Intel Xeon)."]}